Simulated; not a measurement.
{"formula": "Sc3InN", "space_group": "Pm-3m", "property": "optical response and colour of a metal", "method": {"name": "r²SCAN", "program": "dft", "known_error": "In our tests on 21 metals, its reflectance near 633 nm missed the measured one by 4 percentage points in the median, but by 19 to 28 in copper, TiN and AuAl₂, and in an earlier test by 38 in VN."}, "notes": ["The spectrum is that of independent particles, without local fields or spin–orbit coupling. The free electrons' damping isn't calculated, but taken as 0.1 eV. The transitions between bands are smeared by 0.1 eV, and their lifetimes, which would smooth peaks and dips, are left out.", "A reflectance is a flat surface's at normal incidence, and the colour is that of its mirror reflection in daylight. They and ε are means over polarisations. The film is free-standing and has that mean ε, and the sunlight is AM1.5G. The sphere is far smaller than the wavelength, and a value for a range is a mean over photon energy. The dip is the lowest clear local minimum from 390 to 750 nm, and its place is only rough.", "The lowest plasmon is taken as the first energy at which ε₁ rises through zero with an ε₂ under 2, or under 5 if that zero is sharp. The strongest peak of energy loss can lie far higher."], "structure": {"cell": {"a": 4.455}, "sites": [["Sc", "3c", 0, 0.5, 0.5], ["In", "1a", 0, 0, 0], ["N", "1b", 0.5, 0.5, 0.5]], "relaxed_in": "r²SCAN", "starting_structure": "a measured one from the Crystallography Open Database"}, "values": {"unscreened_plasma_energy_of_free_electrons_eV": 2.97, "lowest_plasmon_eV": 0.66, "interband_onset_eV": 1.05, "width_of_clear_window_above_plasmon_eV": 0.39, "reflectance_percent": {"450 nm": 53, "550 nm": 45, "633 nm": 53, "650 nm": 55}, "permittivity_at_633_nm": {"ε1": 2.3, "ε2": 21}, "dip_in_reflectance": {"wavelength_nm": 570, "reflectance_percent": 43}, "interband_ε2": {"0.5 eV": 0.0, "0.75 eV": 0.0, "1 eV": 0.28, "1.25 eV": 9.5, "1.5 eV": 18, "2 eV": 18, "3 eV": 13, "5 eV": 6.6}, "colour_CIELAB": {"L*": 74, "a*": 4, "b*": -6, "C*": 7}, "sunlight_absorbed_by_an_opaque_piece_percent": 53, "daylight_through_a_10_nm_film_percent": 26, "absorption_of_a_small_sphere_in_water_um2_per_um3": {"400 to 700 nm": 13, "700 to 1350 nm": 2.2}, "mean_interband_ε2_from_800_to_2500_nm": 5.4}, "ground_state": {"method": "r²SCAN", "program": "dft", "energy_above_hull_meV_per_atom": 0, "magnetic_order": "none"}, "notes_on_the_results": {"notes": ["With the transitions between bands, the lowest plasmon lies at 0.66 eV, where the mean ε₁ rises through zero and ε₂, with the free electrons' part, is 2.9. With such a loss a zero counts only if its width is under a fifth of its energy, and this one's is 0.09 eV, which depends on the assumed damping.", "Up to 8 eV, the mean ε₂ of the transitions between bands has local peaks of 29 at 1.8 eV, 21 at 2.6 eV, 10 at 4.0 eV and 9.3 at 5.3 eV. It first reaches 1 at 1.05 eV. It stays under 1 from the plasmon up to 1.05 eV, which is a clear window of 0.39 eV.", "Between 0.5 and 5 eV, a small sphere of it in water absorbs with its most prominent peak at 0.62 eV, where its cross-section for each volume is 18 μm² per μm³ and ε is −3.2 + 3.6i. By 5 eV that cross-section has risen further, to 57. The sphere's plasmon needs ε₁ near −3.5 and a small ε₂."]}, "run_times": {"this_property": ["r²SCAN single point with independent-particle optics (5 atoms, 686 k-points, 42 empty bands): 2.2 min on 4 vCPUs (AMD EPYC)."]}}